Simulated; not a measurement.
{"formula": "Hf2Si", "space_group": "Pnma", "property": "Bader charges", "method": {"name": "r²SCAN, with Bader's analysis of the density", "program": "our DFT code", "known_error": "In our tests on over 100 crystals, our DFT code's and VASP's mean charges of an element differed by 0.01 e in the median, and by about 0.3 e at most, in perchlorates, where our DFT code's match a calculation with all the electrons."}, "notes": ["Sites are numbered by element in the order of the structure's list, and are given only where an element's atoms differ by 0.05 e or more.", "A Bader charge is not an oxidation state: in a salt it's usually smaller, and in an alloy it also counts how the atoms share the space.", "Our own script averages the atoms' charges, and gives any maximum of the density on a bond between two like atoms of a non-metal or metalloid to those atoms.", "Electrons between the atoms, as in an electride, count as an atom's unless the density has a maximum there.", "The values leave out spin–orbit coupling."], "caution": "The crystal's structure or ground state is in some doubt; see the notes after the results.", "values": {"mean_charges_e": {"Hf": 0.9, "Si": -1.79}, "charges_of_unlike_sites_e": {"Hf1": 0.96, "Hf2": 0.83}, "mean_basin_volumes_Å3": {"Hf": 16.5, "Si": 22.6}}, "structure": {"cell": {"a": 5.86, "b": 4.376, "c": 8.66}, "sites": [["Hf", "4c", 0.0856, 0.25, 0.1974], ["Hf", "4c", 0.156, 0.25, 0.545], ["Si", "4c", 0.1968, 0.25, 0.8673]], "relaxed_in": "r²SCAN", "starting_structure": "a guess, made by putting other elements into a known structure and scaling its cell"}, "ground_state": {"method": "r²SCAN", "program": "our DFT code", "energy_above_hull_meV_per_atom": 268, "magnetic_order": "none"}, "notes_on_the_results": {"notes": ["The remaining notes are on the crystal's structure and ground state.", "Started from a learned potential's guess instead, DFT relaxes the crystal into another form, with space group Pnma and 18.97 Å³ per atom, which is 104 meV per atom lower.", "The crystal lies 268 meV per atom above another structure of this formula, one from the Materials Project in space group I4/mcm."]}, "run_times": {"this_property": ["Our DFT code, r²SCAN single point with Bader charges (12 atoms, 384 k-points): 60 s on 4 vCPUs (AMD EPYC)."]}}